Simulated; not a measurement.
{"material": "amorphous Ni₆₀B₄₀", "nominal_atomic_percent": {"B": 40.0, "Ni": 60.0}, "how_its_cells_were_made": "The learned potential PET-MAD-S 1.6 cooled 6 melts of about 100 atoms (starting temperature 2200 to 2300 K) at 60 to 64 K/ps, with its pressure corrected to DFT's, to 45% of their starting temperature, and then to 300 K in a few ps. VASP, in r²SCAN at one k-point, without spin, then relaxed each glass's atoms and volume at 0 K. So fast a quench leaves more disorder than a real glass has, and the composition may really crystallise or unmix.", "cells": 6, "density": {"method": "The volume that VASP's r²SCAN gave after the learned potential's quench.", "known_error": "Against 31 measured amorphous metals it was 3% high on average, and its root-mean-square error in a change was 9%.", "g_per_cm3": 7.59}, "resistivity": {"method": "Calculated by the Kubo–Greenwood formula, in r²SCAN without spin, by our plane-wave PAW DFT code, at 500 eV on a shifted 3×3×3 mesh. The formula's delta function is broadened to a half-width of 0.1 eV at 1/e of its height. The cells' conductivities are averaged over the axes and then over the cells. The structure is VASP's relaxed one, with no thermal motion, so the temperature enters only by the Fermi function. Spin–orbit coupling, localisation beyond the cell, and a real sample's impurities, voids and surfaces are left out.", "known_error": "It narrowly missed our bar on 93 measured amorphous metals with under 40% of Mn, Fe and Co. It was about 10% low on average, and the root-mean-square error of the logarithm was 26% (32% among films), against 53% for one constant. By a split made afterwards, the 71 that are based on transition metals give 21% against 28%, with 83% of clearly different pairs in the right order, where our bar is 85%. All ten that measure over 300 µΩ cm came out at 0.4 to 0.7 of that. Only one of the 93 held nitrogen, and none was a boride or phosphide of an early transition metal.", "numerical_tests": "In tests on other cells, a 4×4×4 mesh moved seven resistivities by −2 to +7%. In PBEsol, 200 atoms moved three glasses' by about 1%, and raised a better conductor's by 19%. Our own sum on VASP's matrix elements agreed within 3% in three cells, in r²SCAN and PBEsol.", "cautions": ["Some of these results are doubtful; see the notes after them."], "at_300_k_microohm_cm": 168.0, "its_standard_error_over_the_cells": 4.0, "by_cell_microohm_cm": {"1": 173.0, "2": 174.0, "3": 176.0, "4": 164.0, "5": 172.0, "6": 152.0}, "at_other_broadenings_microohm_cm": {"0.05 eV": 183.0, "0.2 eV": 164.0, "0.4 eV": 165.0}, "notes_on_the_results": {"cautions": ["In cells 2 and 4, the program found no broadening at which the conductivity is level at 300 K.", "Among the checked alloys that were calculated at 100 to 200 µΩ cm, one constant did as well as this method (22%), so a small difference from another such alloy may not be real."]}}, "thermal_conductivity": {"method": "The electrons' part is from the same Kubo–Greenwood sums, in r²SCAN without spin, by our plane-wave PAW DFT code. The vibrations' part is by the harmonic theory of Allen and Feldman, in r²SCAN without spin, by our plane-wave PAW DFT code. That relaxed the atoms of cells 1 and 2 again, and found the force constants by perturbation theory, at 500 eV and Γ with the levels smeared by 0.2 eV. They were interpolated to 4×4×4 wavevectors, and the theory's delta function was given a standard deviation of 0.89 to 0.9 meV. The structure is frozen at every temperature. Anharmonicity and the long free paths of sound waves are left out.", "known_error": "It failed our check on 17 totals from laboratories, with a root-mean-square error of the logarithm of 44%, against 42% for a guess from one resistivity for all. Without one paper's three Fe–Sn films, whose values are indirect, those are 27 and 39%. By a split made afterwards, the seven non-magnetic ones, all bulk glasses of Zr or Pd, give 9 and 15%, but are too few to judge by. The electrons' part has the resistivity's error. In five non-magnetic glasses the vibrations' part was 0.4 to 0.8 of what the measured total leaves after the Wiedemann–Franz law. Only room temperature was compared.", "cautions": ["Some of these results are doubtful; see the notes after them."], "total_at_300_k_w_per_m_k": 5.23, "electrons_part_at_300_k_w_per_m_k": 4.34, "their_lorenz_number_v2_per_k2": 2.43e-08, "vibrations_part_at_300_k_w_per_m_k": 0.89, "total_by_temperature_w_per_m_k": {"100 K": 2.04, "150 K": 2.93, "200 K": 3.73, "250 K": 4.49, "300 K": 5.23, "400 K": 6.69, "500 K": 8.12, "600 K": 9.56}, "notes_on_the_results": {"cautions": ["In cell 2, some interpolated modes away from Γ are imaginary, and are left out."]}}, "thermopower": {"method": "The same Kubo–Greenwood sums, in r²SCAN without spin, by our plane-wave PAW DFT code.", "known_error": "It isn't converged in the mesh or the broadening, and halving or doubling that flipped its sign in about a third of 270 alloys. In three papers' nine glasses, eight of them based on Ca or Ga, its sign was right, and its root-mean-square error was 4 µV/K, against 6 for guessing zero. It didn't follow their changes with composition.", "at_300_k_microvolt_per_k": -0.5, "its_standard_error_over_the_cells": 1.0, "at_other_broadenings_microvolt_per_k": {"0.05 eV": 2.7, "0.2 eV": 0.9}}, "density_of_states": {"method": "Our sums over the same levels, in r²SCAN without spin, by our plane-wave PAW DFT code, each broadened by exp(−x²/s²) with s = 0.15 eV, and counting both spins.", "known_error": "It wasn't checked against measurements. A measured Sommerfeld coefficient is larger than the bare one, by the electrons' coupling to vibrations and spins.", "at_the_fermi_level_per_ev_and_atom": 0.4, "bare_sommerfeld_coefficient_mj_per_k2_and_mole_of_atoms": 0.94, "by_depth_below_the_fermi_level_per_ev_and_atom": {"0.5 eV": 0.64, "1 eV": 1.41, "1.5 eV": 1.63, "2 eV": 1.41, "2.5 eV": 1.22, "3 eV": 1.25, "3.5 eV": 1.23, "4 eV": 0.91, "4.5 eV": 0.87, "5 eV": 0.63, "5.5 eV": 0.44, "6 eV": 0.34, "6.5 eV": 0.3, "7 eV": 0.26, "7.5 eV": 0.19, "8 eV": 0.18}}, "thermodynamics": {"method": "Our harmonic sums over the modes of cells 1 and 2, in r²SCAN without spin, by our plane-wave PAW DFT code, at constant volume and with no part for electrons or spins.", "known_error": "They weren't checked against measurements. They leave out anharmonicity, expansion, the glass transition and the configurational entropy.", "heat_capacity_j_per_g_k": {"100 K": 0.223, "150 K": 0.334, "200 K": 0.411, "250 K": 0.465, "300 K": 0.503, "400 K": 0.55, "500 K": 0.576, "600 K": 0.591}, "vibrational_entropy_at_300_k_j_per_k_and_mole_of_atoms": 21.3, "zero_point_energy_mev_per_atom": 60.6}, "run_times": ["r²SCAN ground state and Kubo–Greenwood sums in our DFT code, 6 runs (100 atoms): 107 to 144 s each on 16 vCPUs (AMD EPYC).", "r²SCAN relaxation, perturbation theory and Allen–Feldman sums in our DFT code, 2 runs (100 atoms): 396 to 419 s each on 16 vCPUs (AMD EPYC)."]}